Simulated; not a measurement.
{"formula": "BaIn6Ge2", "space_group": "P4/mmm", "property": "relaxed structure and formation energy", "method": {"name": "r²SCAN", "program": "dft", "known_error": "On alloys and other crystals with few anions or none in our tests, it missed measured formation enthalpies by 0.05 eV per atom and volumes by 1.5% on average. Its competing phases and elements may have used any of our builds. Put on one zero, their energies agreed within 0.13 meV per atom in nine of ten, but about one magnetic run in fifty ended in another state."}, "notes": ["A learned potential took the relaxation's first steps, and DFT finished it. No distortion of lower symmetry was looked for, except any that an order of spins or orbitals brings, so the crystal may be unstable against one.", "The hull is built from a list of measured and predicted phases of these elements, in the same method. Most of those were relaxed by a learned potential and then loosely by DFT, which in a few left the potential's cell as it was.", "The states at the Fermi level are averaged over about 0.1 eV.", "A label such as In1 counts that element's sites, in the structure's order.", "The formation energy is relative to bcc Ba, tetragonal In and diamond Ge.", "Our list of phases has no other structure of this formula, so none was compared."], "structure": {"cell": {"a": 4.638, "c": 11.24}, "sites": [["Ba", "1a", 0, 0, 0], ["In", "1b", 0, 0, 0.5], ["In", "1d", 0.5, 0.5, 0.5], ["In", "4i", 0, 0.5, 0.2774], ["Ge", "2h", 0.5, 0.5, 0.1128]], "relaxed_in": "r²SCAN", "before_relaxation": {"source": "a calculated one from the Alexandria database", "space_group": "P4/mmm", "cell": {"a": 4.72, "c": 11.191}, "sites": [["Ba", "1a", 0, 0, 0], ["In", "1b", 0, 0, 0.5], ["In", "1d", 0.5, 0.5, 0.5], ["In", "4i", 0, 0.5, 0.2792], ["Ge", "2h", 0.5, 0.5, 0.1128]]}}, "values": {"formation_energy_eV_per_atom": -0.18, "energy_above_hull_meV_per_atom": 108, "cohesive_energy_eV_per_atom": 2.87, "band_gap_eV": 0.0, "states_at_fermi_level_per_eV_per_atom": 0.48, "unenhanced_sommerfeld_coefficient_mJ_per_K2_per_mol_of_atoms": 1.12, "density_g_per_cm3": 6.67, "volume_Å3_per_atom": 26.87, "magnetic_order": "none", "dimensions_of_bonding": 3, "is_polar": false, "nearest_neighbours_Å": {"Ge–Ge": 2.54, "In–Ge": 2.97, "In–In": 3.28, "Ba–Ge": 3.52}, "neighbours": {"Ba": "8 Ge at 3.52 Å and 8 In at 3.89 Å", "In1": "12 In (4 at 3.28 and 8 at 3.41 Å) [cuboctahedron]", "In2": "12 In (4 at 3.28 and 8 at 3.41 Å) [cuboctahedron]", "In3": "2 Ge at 2.97 Å (103° apart), 8 In (4 at 3.28 and 4 at 3.41 Å) and 2 Ba at 3.89 Å", "Ge": "1 Ge at 2.54 Å, 4 In at 2.97 Å and 4 Ba at 3.52 Å"}, "lowest_mixture_of_other_formulas": [{"formula": "BaIn7", "space_group": "P4/mmm", "share_of_atoms": 0.593, "formation_energy_eV_per_atom": -0.326, "structure_is_by_analogy": true}, {"formula": "Ge", "share_of_atoms": 0.222}, {"formula": "BaIn4", "space_group": "I4/mmm", "share_of_atoms": 0.185, "formation_energy_eV_per_atom": -0.513, "structure_is_from": "the Materials Project"}], "energy_above_that_mixture_meV_per_atom": 108}, "notes_on_the_results": {"notes": ["No moments survive from a start with parallel spins."]}, "run_times": {"relaxation_and_ground_state": ["The learned potential PET-MAD, first guess at the structure, which DFT may not use (9 atoms): 12 s on 4 vCPUs (Intel Xeon).", "r²SCAN single point, 3 runs (9 atoms): from 16 s (128 k-points, light settings) to 21 s (128 k-points, spin-polarised, light settings) on 4 vCPUs (Intel Xeon), summing to 54 s.", "r²SCAN relaxation, 2 runs (9 atoms): 6 s (384 k-points, 3 steps) and 9 s (192 k-points, 6 steps) on 16 vCPUs.", "r²SCAN single point with band energies (9 atoms, 196 k-points, bands at 101 k-points): 12 s on 16 vCPUs (AMD EPYC).", "Together these used 12 vCPU-minutes."]}}